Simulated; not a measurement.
{"formula": "Mg3Ga8Al3", "space_group": "Immm", "property": "orbital make-up of the electronic states", "method": {"name": "r²SCAN, with Löwdin's projections of the states", "program": "our DFT code", "known_error": "In our tests on 61 crystals, our DFT code and VASP agreed within 0.05 eV on a centre and 1 point on a share nine times in ten, but another choice of orbitals often changes a share by 10 to 60% of itself, and typically moves a centre by 0.1 eV, or by 0.3 for an early metal's d and 0.7 for a metal's p."}, "notes": ["Our DFT code projects the states on free atoms' orbitals, made orthogonal by Löwdin's method, and our own script averages over energy, so counts and shares are approximate.", "A shell's centre is the mean energy of the middle 80% of its filled states, over all its element's atoms, and its marks are the means around their 10% and 90% points. Its count includes its share of the bonds, so a formally empty shell has one too.", "Energies are from the Fermi level, and states are counted down to −17 eV. A shell may have gaps between its marks, so its centre is a mean and needn't be a level. Weight in a distant band can pull a mark far out, and the centre too.", "Densities of states are of both spins, and are converged to about 5%, except beside narrow peaks and in dips. Those at the Fermi level are averaged over about 0.1 eV, so beside a steep edge they take in its tail.", "The rest of the states lies in shells that aren't named, such as most elements' outer s, or in no orbital, as between the atoms. Most metals' empty p shells aren't projected on, so their neighbours' counts and shares take in part of that weight."], "structure": {"cell": {"a": 4.103, "b": 10.208, "c": 12.085}, "sites": [["Mg", "2a", 0, 0, 0], ["Mg", "4i", 0, 0, 0.2982], ["Ga", "8l", 0, 0.2942, 0.1471], ["Ga", "8l", 0, 0.3759, 0.3515], ["Al", "2d", 0.5, 0, 0.5], ["Al", "4h", 0, 0.1827, 0.5]], "relaxed_in": "r²SCAN", "starting_structure": "a calculated one from the Alexandria database"}, "values": {"filled_shells": {"Ga 4s": {"electrons_per_atom": 1.2, "centre_eV": -6.37, "lower_mark_eV": -10.3, "upper_mark_eV": -1.4}, "Ga 4p": {"electrons_per_atom": 2.3, "centre_eV": -3.87, "lower_mark_eV": -8.6, "upper_mark_eV": -0.8}, "Al 3p": {"electrons_per_atom": 2.2, "centre_eV": -4.53, "lower_mark_eV": -9.1, "upper_mark_eV": -1.0}}, "states_at_the_fermi_level_per_eV_per_atom": 0.35, "mean_states_per_eV_per_atom_in_ranges_from_the_fermi_level": {"−1.5 to 0 eV": 0.31, "−0.3 to 0 eV": 0.32, "0 to 0.3 eV": 0.33, "0 to 1.5 eV": 0.36}, "shares_at_the_fermi_level_percent": {"Ga 4p": 47, "Ga 4s": 18, "Al 3p": 12, "the rest": 23}, "states_at_the_fermi_level_per_eV_per_atom_of_its_element": {"Ga 4s": 0.11, "Ga 4p": 0.29, "Al 3p": 0.2}}, "ground_state": {"method": "r²SCAN", "program": "our DFT code", "energy_above_hull_meV_per_atom": 68, "magnetic_order": "none"}, "notes_on_the_results": {"notes": ["Within 1.5 eV of the Fermi level the density of states, per eV and atom and averaged over about 0.1 eV, is highest (0.40) at +1.45 eV. Within 1.5 eV of the Fermi level it is lowest (0.29) at the lower end of that range."]}, "run_times": {"this_property": ["Our DFT code, r²SCAN single point with density of states (14 atoms, 9×9×9 k-mesh, 17×17×17 k-mesh for the density of states): 94 s on 16 vCPUs (AMD EPYC)."]}}